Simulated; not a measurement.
{"formula": "Pt7SnGe2", "space_group": "I4/mmm", "property": "relaxed structure and formation energy", "method": {"name": "r²SCAN", "program": "our DFT code", "known_error": "On alloys and other crystals with few anions or none in our tests, it missed measured formation enthalpies by 0.05 eV per atom and volumes by 1.5% on average. Its competing phases and elements may have used any of our builds. Put on one zero, their energies agreed within 0.13 meV per atom in nine of ten, but about one magnetic run in fifty ended in another state."}, "notes": ["A learned potential took the relaxation's first steps, and DFT finished it. No distortion of lower symmetry was looked for, except any that an order of spins or orbitals brings, so the crystal may be unstable against one.", "The values with spin–orbit coupling rest on a further run, with no atom moved. All the others leave it out. In our tests on six compounds, our DFT code and VASP differed by 0.01 eV per atom on average in the coupling's effect on the formation energy.", "The hull is built from a list of measured and predicted phases of these elements, in the same method. Most of those were relaxed by a learned potential and then loosely by DFT, which in a few left the potential's cell as it was.", "In our tests the cohesive energies of 22 transition metals missed by 0.4 eV per atom on average, and a compound carries its elements' errors in proportion.", "The states at the Fermi level are averaged over about 0.1 eV.", "A label such as Pt1 counts that element's sites, in the structure's order.", "The formation energy is relative to fcc Pt, grey Sn and diamond Ge.", "Our list of phases has no other structure of this formula, so none was compared.", "r²SCAN puts grey tin, the reference for Sn, about 0.1 eV per atom too far below white tin, the metal (against the real difference in Mehl et al., arXiv:2010.07168). So a metal's formation energy can be about 0.1 eV too high for each Sn atom, as our fit to measured intermetallics also finds, with a wide scatter. That changes its energy above the hull only where elemental Sn is a competing phase."], "values": {"formation_energy_eV_per_atom": -0.406, "energy_above_hull_meV_per_atom": 18, "cohesive_energy_eV_per_atom": 5.48, "band_gap_eV": 0.0, "states_at_fermi_level_per_eV_per_atom": 0.33, "unenhanced_sommerfeld_coefficient_mJ_per_K2_per_mol_of_atoms": 0.78, "density_g_per_cm3": 16.46, "volume_Å3_per_atom": 16.43, "magnetic_order": "none", "formation_energy_with_spin_orbit_eV_per_atom": -0.359, "band_gap_with_spin_orbit_eV": 0.0, "states_at_fermi_level_with_spin_orbit_per_eV_per_atom": 0.33, "dimensions_of_bonding": 3, "is_polar": false, "nearest_neighbours_Å": {"Pt–Ge": 2.51, "Pt–Sn": 2.84}, "neighbours": {"Pt1": "4 Sn at 2.84 Å and 8 Pt at 2.87 Å [cuboctahedron]", "Pt2": "4 Ge at 2.53 Å and 6 Pt (4 at 2.84 and 2 at 3.03 Å)", "Pt3": "2 Ge at 2.51 Å (107° apart), 7 Pt (4 at 2.84, 2 at 2.87 and 1 at 3.03 Å) and 2 Sn at 2.87 Å", "Sn": "12 Pt (4 at 2.84 and 8 at 2.87 Å) [cuboctahedron]", "Ge": "8 Pt (4 at 2.51 and 4 at 2.53 Å) [cube]"}, "lowest_mixture_of_other_formulas": [{"formula": "Pt5SnGe", "space_group": "P4/mmm", "share_of_atoms": 0.7, "formation_energy_eV_per_atom": -0.422, "structure_is_by_analogy": true}, {"formula": "Pt2Ge", "space_group": "I4/mmm", "share_of_atoms": 0.3, "formation_energy_eV_per_atom": -0.428, "structure_is_by_analogy": true}], "energy_above_that_mixture_meV_per_atom": 18}, "structure": {"cell": {"a": 4.023, "c": 20.309}, "sites": [["Pt", "2a", 0, 0, 0], ["Pt", "4d", 0, 0.5, 0.25], ["Pt", "8g", 0, 0.5, 0.1006], ["Sn", "2b", 0, 0, 0.5], ["Ge", "4e", 0, 0, 0.1743]], "relaxed_in": "r²SCAN", "before_relaxation": {"source": "a calculated one from the Alexandria database", "space_group": "I4/mmm", "cell": {"a": 4.052, "c": 20.593}, "sites": [["Pt", "2a", 0, 0, 0], ["Pt", "4d", 0, 0.5, 0.25], ["Pt", "8g", 0, 0.5, 0.1002], ["Sn", "2b", 0, 0, 0.5], ["Ge", "4e", 0, 0, 0.1745]]}}, "notes_on_the_results": {"notes": ["The relaxed crystal is itself among the listed phases, one from Alexandria.", "No lower state came from starting with parallel spins."]}, "run_times": {"relaxation_and_ground_state": ["The learned potential PET-MAD, first guess at the structure, which DFT may not use (10 atoms): 15 s on 4 vCPUs (AMD EPYC).", "Our DFT code, r²SCAN single point, 4 runs (10 atoms): from 5 s (243 k-points, light settings) to 25 s (243 k-points, spin-polarised, light settings) on 4 vCPUs (Intel Xeon), summing to 53 s.", "Our DFT code, r²SCAN single point (10 atoms, 576 k-points): 4 s on 16 vCPUs (AMD EPYC).", "Our DFT code, r²SCAN relaxation (10 atoms, 256 k-points, 6 steps): 8 s on 4 vCPUs (AMD EPYC 9R05).", "Our DFT code, r²SCAN single point with band energies (10 atoms, 256 k-points, bands at 157 k-points): 21 s on 4 vCPUs (Intel Xeon 6975P-C).", "Our DFT code, r²SCAN single point with density of states (10 atoms, 147 k-points, 1,176-point k-mesh for the density of states): 36 s on 4 vCPUs (Intel Xeon Platinum 8175M).", "Our DFT code, r²SCAN+SOC single point with density of states (10 atoms, 147 k-points, 1,176-point k-mesh for the density of states): 22 s on 16 vCPUs (Intel Xeon).", "Together these used 16 vCPU-minutes."]}}